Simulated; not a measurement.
{"formula": "Y2Mg3Cu", "space_group": "P6_3/mmc", "property": "optical response and colour of a metal", "method": {"name": "r²SCAN", "program": "dft", "known_error": "In our tests on 21 metals, its reflectance near 633 nm missed the measured one by 4 percentage points in the median, but by 19 to 28 in copper, TiN and AuAl₂, and in an earlier test by 38 in VN."}, "notes": ["The spectrum is that of independent particles, without local fields or spin–orbit coupling. The free electrons' damping isn't calculated, but taken as 0.1 eV. The transitions between bands are smeared by 0.1 eV, and their lifetimes, which would smooth peaks and dips, are left out.", "A reflectance is a flat surface's at normal incidence, and the colour is that of its mirror reflection in daylight. They and ε are means over polarisations. The film is free-standing and has that mean ε, and the sunlight is AM1.5G. The sphere is far smaller than the wavelength, and a value for a range is a mean over photon energy. The dip is the lowest clear local minimum from 390 to 750 nm, and its place is only rough.", "The lowest plasmon is taken as the first energy at which ε₁ rises through zero with an ε₂ under 2, or under 5 if that zero is sharp. The strongest peak of energy loss can lie far higher. Over 8 eV ε₁ often grazes zero, so the plasmon can be many eV wide, and another zero could have counted. Its energy hasn't been tested against measurement."], "structure": {"cell": {"a": 5.893, "c": 9.289}, "sites": [["Y", "4f", "1/3", "2/3", 0.0589], ["Mg", "6h", 0.8365, 0.673, 0.25], ["Cu", "2a", 0, 0, 0]], "relaxed_in": "r²SCAN", "starting_structure": "a calculated one from the Alexandria database"}, "values": {"unscreened_plasma_energy_of_free_electrons_eV": 3.14, "least_unscreened_plasma_energy_over_polarisations_eV": 2.73, "polarisation_of_plasmon_and_onset": "across c", "lowest_plasmon_eV": 11.49, "interband_onset_eV": null, "reflectance_percent": {"450 nm": 49, "550 nm": 47, "633 nm": 60, "650 nm": 62}, "permittivity_at_633_nm": {"ε1": -6.6, "ε2": 9.3}, "dip_in_reflectance": {"wavelength_nm": 520, "reflectance_percent": 44}, "interband_ε2": {"0.5 eV": 121, "0.75 eV": 56, "1 eV": 42, "1.25 eV": 21, "1.5 eV": 15, "2 eV": 9.0, "3 eV": 9.8, "5 eV": 4.9}, "plasmonic_quality_−ε1/ε2_at_633_nm": 0.71, "colour_CIELAB": {"L*": 76, "a*": 10, "b*": 2, "C*": 10}, "sunlight_absorbed_by_an_opaque_piece_percent": 34, "daylight_through_a_10_nm_film_percent": 42, "width_of_hyperbolic_range_eV": 0.0, "absorption_of_a_small_sphere_in_water_um2_per_um3": {"400 to 700 nm": 25, "700 to 1350 nm": 5.2}, "mean_interband_ε2_from_800_to_2500_nm": 44}, "ground_state": {"method": "r²SCAN", "program": "dft", "energy_above_hull_meV_per_atom": 92, "magnetic_order": "none"}, "notes_on_the_results": {"notes": ["The free electrons' plasma energy is 3.14 eV (3.3 across c and 2.7 along c). The plasmon is given for light polarised across c, where the crystal conducts best. That polarisation's ε₁ first rises through zero at 2.39 eV, but with an ε₂ of 8.3 that is too damped to count as a plasmon. The lowest zero that is sharp, or has little loss, is the plasmon at 11.49 eV. By axis, the lowest plasmons are: none under 8 eV (a zero at 2.39 eV is too damped) across c and 4.07 eV (a zero at 0.17 eV is too damped) along c.", "Up to 8 eV, the mean ε₂ of the transitions between bands has local peaks of 11 at 2.8 eV and 6.1 at 5.4 eV. For light polarised across c, the ε₂ of the transitions between bands is already over 1 at 0.3 eV, the lowest energy that is looked at, so no onset is given. A clear window, in which it stays under 1 just above the plasmon, is looked for only where the plasmon lies under 5 eV.", "Between 0.5 and 5 eV, a small sphere of it in water absorbs with its most prominent peak at 2.22 eV, where its cross-section for each volume is 29 μm² per μm³ and ε is −2.6 + 7.0i for the polarisation that absorbs most. By 5 eV that cross-section has risen further, to 101. The sphere's plasmon needs ε₁ near −3.5 and a small ε₂.", "From 2.40 eV to 2.74 eV, ε₁ is negative for one polarisation and positive for another, and that is the widest of several such stretches. But to count as hyperbolic it has to be larger in size than ε₂ in both, and no such range is 0.05 eV wide. Within that stretch it comes nearest at 2.48 eV, where ε is 0.30 + 9.3i across c and −4.4 + 12i along c."]}, "run_times": {"this_property": ["r²SCAN single point with independent-particle optics (12 atoms, 320 k-points, 173 bands, k·p interpolation between the k-points): 2.7 min on 4 vCPUs (Intel Xeon)."]}}